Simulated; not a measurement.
{"formula": "C4H10I3NOPb", "space_group": "P2_12_12_1", "property": "band gap under pressure", "method": {"name": "r²SCAN+rVV10, from cells of slightly less and more volume with the shape and atoms relaxed, at 0 K", "program": "dft", "known_error": "In our tests of r²SCAN on nine mostly stiff crystals without moments, the gap's dE/d ln V was on average 1.0 eV from the measured one and its dE/dP 7 meV per GPa, though a soft crystal's error per GPa can be many times that."}, "notes": ["Its molecules, chains or layers are only weakly bound to one another, so the modulus, and any slope per GPa, is rough.", "The slopes leave out spin–orbit coupling, which can change them.", "The remaining notes are on the crystal's structure and ground state.", "The gap in r²SCAN+rVV10 is typically 20 to 30% too narrow, by our tests.", "With spin–orbit coupling a gap in r²SCAN+rVV10 is usually too narrow, so it needn't be nearer the real one than the gap without."], "caution": "Some of these results are doubtful; see the notes after them.", "structure": {"cell": {"a": 8.175, "b": 8.691, "c": 16.327}, "sites": [["N", "4a", 0.2353, 0.1957, 0.3762], ["H", "4a", 0.0058, 0.2126, 0.318], ["H", "4a", 0.0195, 0.7936, 0.9152], ["H", "4a", 0.0534, 0.897, 0.8225], ["H", "4a", 0.0744, 0.1438, 0.7081], ["H", "4a", 0.0845, 0.547, 0.8455], ["H", "4a", 0.1169, 0.3569, 0.1961], ["H", "4a", 0.158, 0.1063, 0.2638], ["H", "4a", 0.1526, 0.4565, 0.2895], ["H", "4a", 0.2063, 0.2814, 0.4174], ["H", "4a", 0.2112, 0.0921, 0.4044], ["Pb", "4a", 0.0551, 0.7418, 0.521], ["C", "4a", 0.0544, 0.6489, 0.8086], ["C", "4a", 0.0856, 0.794, 0.8573], ["C", "4a", 0.1342, 0.2095, 0.3], ["C", "4a", 0.1832, 0.353, 0.2539], ["O", "4a", 0.147, 0.6474, 0.7349], ["I", "4a", 0.1686, 0.0038, 0.0776], ["I", "4a", 0.172, 0.5287, 0.0403], ["I", "4a", 0.2364, 0.7847, 0.3515]], "relaxed_in": "r²SCAN+rVV10", "starting_structure": "a measured one from the Crystallography Open Database"}, "values": {"gap_slope_with_pressure_meV_per_GPa": -77.2, "gap_slope_with_log_volume_eV": 0.95, "least_direct_gap_slope_with_log_volume_eV": 0.14, "hydrostatic_bulk_modulus_GPa": 12.3}, "ground_state": {"method": "r²SCAN+rVV10", "program": "dft", "energy_above_hull_meV_per_atom": 119, "band_gap_eV": 3.41, "band_gap_with_spin_orbit_eV": 2.66, "magnetic_order": "none"}, "notes_on_the_results": {"notes": ["With 2% less and more volume (steps of 0.02 in ln V), and the shape and atoms relaxed, the pressure changes by +0.26 and −0.23 GPa, which is a bulk modulus of 12.3 GPa. Each 1% of volume changes a by 0.19%, b by 0.31% and c by 0.50%.", "The r²SCAN+rVV10 gap changes by −18 meV when squeezed and by +20 meV when stretched, so dE/d ln V is 0.95 eV and dE/dP is −77.2 meV per GPa.", "The least direct gap changes by −2 meV when squeezed and by +4 meV when stretched, so its dE/d ln V is 0.14 eV and its dE/dP is −11.3 meV per GPa.", "A slope of under 1 eV in the volume is within the method's error, so even its sign is unsure.", "The remaining notes are on the crystal's structure and ground state.", "The ground state's band edges weren't searched for again with spin–orbit coupling, so its gap with that may be too wide."]}, "run_times": {"this_property": ["r²SCAN+rVV10 relaxation in a fixed cell, 6 runs (80 atoms, 48 k-points): from 77 s (1 step) to 7.3 min (7 steps) on 16 vCPUs (Intel Xeon), summing to 21 min.", "r²SCAN+rVV10 single point with band energies, 3 runs (80 atoms, 8 k-points, bands at 36 k-points): 32 to 94 s each on 16 vCPUs, summing to 3.1 min.", "Together these used 6.3 vCPU-hours."]}}